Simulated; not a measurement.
{"formula": "Ca2N2I", "space_group": "C2/c", "property": "band gap", "method": {"name": "HSE06, without phonons or spin–orbit coupling, but for the values that name the coupling", "program": "dft", "known_error": "We have no test on such magnets, and in our tests on 44 magnetic insulators of 3d metals HSE06 missed the measured gap by 0.7 eV on average."}, "notes": ["Whether the gap is direct is judged in the zone of the magnetic cell, which is twice as large as the crystal's primitive cell and folds its bands.", "That is with the moments along c, and is only an estimate, since a magnet's band edges may be other states in the two methods.", "The remaining notes are on the crystal's structure and ground state.", "r²SCAN can choose the wrong magnetic order, or give one to a crystal that really has none."], "caution": "The crystal's structure or ground state is in some doubt; see the notes after the results.", "structure": {"cell": {"a": 14.959, "b": 4.131, "c": 6.667, "beta": 101.64}, "sites": [["Ca", "8f", 0.1625, 0.2167, 0.1669], ["N", "8f", 0.2247, 0.3676, 0.527], ["I", "4e", 0, 0.7461, 0.25]], "relaxed_in": "r²SCAN", "starting_structure": "a calculated one from the Alexandria database"}, "values": {"band_gap_eV": 1.03, "gap_type": "indirect", "least_direct_gap_eV": 1.2, "band_gap_with_spin_orbit_eV": 1.03, "sizes_of_the_largest_moments_within_atomic_spheres_μB": {"N": 0.15}}, "ground_state": {"method": "r²SCAN", "program": "dft", "energy_above_hull_meV_per_atom": 23, "band_gap_eV": 0.21, "band_gap_with_spin_orbit_eV": 0.22, "magnetic_order": "antiferromagnetic"}, "notes_on_the_results": {"notes": ["Spin–orbit coupling doesn't change the gap in r²SCAN on this structure, and so is taken not to change HSE06's.", "The coupling changes the ground state's gap by at most a third, and on average narrows its direct gaps by under a third of the least one, so the bands are taken not to be inverted by it.", "The remaining notes are on the crystal's structure and ground state.", "In its magnetic order, a distortion shifts atoms by up to 0.01 Å, which is averaged out in the structure that is given."]}, "run_times": {"this_property": ["HSE06 single point with band energies (20 atoms, 18 k-points, bands at 8 k-points, spin-polarised): 2.5 min on 16 vCPUs (AMD EPYC).", "HSE06 single point with band energies (20 atoms, 18 k-points, bands at 7 k-points, spin-polarised): 74 s on 16 vCPUs (AMD EPYC).", "Together these used 60 vCPU-minutes."]}}